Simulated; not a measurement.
{"formula": "Mg3Se2S", "space_group": "Cc", "property": "electric field gradients and quadrupole couplings", "method": {"name": "r²SCAN+rVV10", "program": "dft", "known_error": "In our tests on 74 crystals, 83 quadrupole couplings of various elements lay typically 10% from the measured ones, and within 25% four times in five, though small ones can be far off."}, "notes": ["The gradients are for atoms at rest. Vzz is the tensor's principal value of largest size. A coupling is the size of eQVzz/h, for the isotope's tabulated quadrupole moment Q (Stone, IAEA, INDC(NDS)-0833, 2021). A site's number counts its element's sites in the structure's order.", "The remaining notes are on the crystal's structure and ground state.", "The gap in r²SCAN+rVV10 is typically 20 to 30% too narrow, by our tests."], "caution": "Some of these results are doubtful; see the notes after them.", "structure": {"cell": {"a": 7.143, "b": 12.378, "c": 7.138, "beta": 109.41}, "sites": [["Mg", "4a", 0, 0.0774, 0], ["Mg", "4a", 0.0032, 0.2436, 0.5133], ["Mg", "4a", 0.0177, 0.4162, 0.0137], ["Se", "4a", 0.3811, 0.0838, 0.1337], ["Se", "4a", 0.3824, 0.2525, 0.6336], ["S", "4a", 0.3819, 0.4186, 0.1342]], "relaxed_in": "r²SCAN+rVV10", "starting_structure": "a calculated one from the Alexandria database"}, "values": {"sites": {"Mg1": {"Vzz_1e21_V_per_m2": -0.31, "asymmetry": 0.9, "Vzz_axis": "at 33° to its shortest bond (to S)", "isotope": "25Mg", "quadrupole_coupling_size_MHz": 1.47, "highest_NQR_line_MHz": 0.396}, "Mg2": {"Vzz_1e21_V_per_m2": -0.29, "asymmetry": 0.11, "Vzz_axis": "towards a neighbouring S", "isotope": "25Mg", "quadrupole_coupling_size_MHz": 1.41, "highest_NQR_line_MHz": 0.423}, "Mg3": {"Vzz_1e21_V_per_m2": -0.27, "asymmetry": 0.33, "Vzz_axis": "towards a neighbouring S", "isotope": "25Mg", "quadrupole_coupling_size_MHz": 1.3, "highest_NQR_line_MHz": 0.382}, "Se1": {"Vzz_1e21_V_per_m2": -1.62, "asymmetry": 0.42}, "Se2": {"Vzz_1e21_V_per_m2": -0.96, "asymmetry": 0.64}, "S": {"Vzz_1e21_V_per_m2": 0.4, "asymmetry": 0.29, "isotope": "33S", "quadrupole_coupling_size_MHz": 0.673, "highest_NQR_line_MHz": 0.341}}}, "ground_state": {"method": "r²SCAN+rVV10", "program": "dft", "energy_above_hull_meV_per_atom": 39, "magnetic_order": "none"}, "notes_on_the_results": {"notes": ["Where the asymmetry is near 1, Vzz's sign and axis say little."]}, "run_times": {"this_property": ["r²SCAN+rVV10 single point with electric field gradients (12 atoms, 135 k-points): 12 s on 16 vCPUs (AMD EPYC)."]}}